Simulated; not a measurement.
{"material": "amorphous SiO₂/largely crystalline HfO₂ with an oxide layer of 75% Nb and 25% Sn", "family": "dipole layers between amorphous silica and largely crystalline hafnia", "design": {"dopant": "Nb", "codopant": "Sn", "share": 25}, "added_cations_1e14_per_cm2": {"Nb": 5.44, "Sn": 1.81}, "method": "Learned potentials made this structure. NEP89 quenched the two films, and PET-MAD relaxed them, and then, with every mass set to 25 u, melted the middle of the stack at 5000 K, held it at 3200 K for 4.5 ps, cooled it to 1400 K in 9 ps and then to 100 K, and relaxed it. r²SCAN at 500 eV (PAW, Γ point, dipole correction) then relaxed it for up to 12 steps, towards 0.12 eV/Å. Atoms tagged 0 stayed where the potentials put them, and those tagged 2 moved as one body. The undoped stacks' and crystalline oxides' values were calculated beforehand in the DFT code, with the same PAW files. A threshold shift is the vacuum step of a blank, which is the same stack with a layer of HfO₂, less this stack's.", "check_against_measurements": "This method missed its check: for six elements, differences between mean shifts were 0.32 V off, where 0.25 was allowed and predicting no change gives 0.44. That supports a large change's direction, and not its size. The other quantities are unchecked. No measured shift was compared for Nb. No measured shift was compared for Sn.", "limits": "There is no silicon channel, gate metal or fixed charge, and the layer was put at the interface by hand. The potentials have no explicit long-range electrostatics. PET-MAD's energies favour large dipoles more than r²SCAN's do, so it probably exaggerates differences between layers. The slab's free faces can set its gap. The melt's height is fixed by an assumed volume for each oxide, which the added thickness mostly repeats.", "note": "This is one small glass. Its step scatters from glass to glass by 0.6 to 1.2 V, depending on the layer, so only the mean of many is a prediction. A state's shares are as the DFT code divides it among the atoms, and another division would give other shares.", "zero_of_the_shifts": "The blank only adds HfO₂ to HfO₂, which should shift nothing, yet its vacuum step lies 0.26 ± 0.05 V from that of the stack with no layer, for an unknown cause. So the zero of these shifts is unsure by about that much, and those from the blank were mostly more negative than the measured ones. This layer's mean shift is negative from the blank and positive from the stack with no layer, so the calculation doesn't show which way it moves a threshold.", "threshold_shift_of_all_cells_V": {"mean": -0.261, "standard_error": 0.077, "cells": 123, "mean_from_the_stack_with_no_layer": 0.012}, "r2SCAN": {"vacuum_step_hafnia_less_silica_eV": -3.149, "slab_gap_eV": 1.849, "highest_filled_state_shares": {"Si": 0.05, "O": 0.94, "Hf": 0.0, "Sn": 0.0, "Nb": 0.0}, "lowest_empty_state_shares": {"Si": 0.0, "O": 0.31, "Hf": 0.08, "Sn": 0.0, "Nb": 0.6}, "threshold_shift_V": 1.365, "largest_force_left_eV_per_angstrom": 0.113, "dopants": {"Nb": {"effective_coordination_number": 4.83, "oxygen_bond_angstrom": 1.931, "share_of_its_oxygens_on_Si": 0.23, "share_of_its_oxygens_on_Hf": 0.77}, "Sn": {"effective_coordination_number": 4.26, "oxygen_bond_angstrom": 1.976, "share_of_its_oxygens_on_Si": 0.44, "share_of_its_oxygens_on_Hf": 0.56}}, "Si_O_Si_bridges": 40, "oxygens_on_one_Si": 17, "O_O_bonds": 0}, "structure_from_the_learned_potentials": {"cell_angstrom": [10.5, 10.5, 30.0], "elements": "Si Si Si O O Si O Si O O O O O Si O Si O Si O O O Si O O Si O O O O O Si Si Si O Si Si O Si O O O O Si O Si O O O O O Si Si O O O Si Si O O O Si O O Si O O O O O O O O O O Hf O Hf Hf Hf O O Hf O O O O O O Hf Hf O Hf Hf O O Hf Hf O O Hf Hf Hf O O O Hf O Hf O Hf Hf O O O O O Hf O O Hf O O O O O O O O O O Hf O O O O O Hf O O Hf O O O Hf Sn O Nb Sn O O Nb O O O Nb O O O O Nb O O Nb O Nb O O O O O O", "tags": "011111111000010101011101111100100011001111100111110000000001000010010111211122221121122112212122121221212111221211121122111121211211222121222221111111111111111111111111111", "positions_angstrom": [[6.223, 4.49, 6.729], [5.603, 4.26, 9.804], [8.342, 2.685, 10.558], [2.879, 2.858, 12.984], [1.061, 1.844, 14.82], [2.626, 5.365, 9.882], [1.203, 4.829, 9.307], [2.47, 1.757, 14.068], [6.303, 1.798, 16.565], [4.187, 0.811, 6.079], [7.568, 8.087, 6.18], [6.368, 3.982, 8.257], [7.666, 4.291, 5.981], [5.361, 5.358, 14.682], [9.73, 7.758, 7.662], [1.399, 4.636, 19.811], [4.166, 2.169, 8.273], [9.13, 7.691, 11.68], [9.373, 4.705, 7.916], [8.675, 1.875, 11.939], [3.985, 4.847, 9.176], [2.102, 9.232, 13.224], [4.89, 8.663, 6.534], [7.506, 1.582, 14.371], [8.328, 5.994, 14.238], [6.046, 5.761, 10.286], [7.793, 7.535, 10.825], [7.055, 10.414, 10.941], [3.679, 10.112, 8.372], [10.27, 10.38, 7.389], [7.532, 0.207, 9.378], [9.988, 9.17, 8.403], [6.169, 7.696, 6.989], [6.127, 0.39, 8.554], [6.358, 7.289, 10.131], [3.709, 4.066, 12.233], [9.416, 6.224, 5.632], [9.2, 7.764, 6.127], [9.665, 3.576, 10.298], [2.647, 5.038, 11.503], [2.498, 0.302, 13.321], [8.545, 4.382, 14.548], [1.367, 8.08, 10.311], [8.571, 9.499, 9.08], [10.389, 3.931, 8.928], [5.18, 8.088, 10.974], [8.367, 1.566, 9.35], [6.972, 3.454, 10.552], [2.448, 7.011, 9.812], [9.023, 6.618, 12.926], [9.216, 4.729, 6.286], [3.746, 9.859, 6.752], [6.428, 7.874, 8.613], [5.076, 3.48, 6.124], [2.205, 9.547, 6.212], [0.645, 10.102, 6.056], [0.906, 2.618, 6.386], [0.977, 9.071, 9.023], [0.717, 1.18, 5.584], [4.733, 3.536, 11.134], [3.995, 2.358, 6.653], [5.842, 6.102, 6.691], [2.51, 2.918, 6.261], [4.596, 0.791, 9.035], [4.326, 0.74, 10.632], [0.59, 2.769, 8.007], [10.373, 3.712, 5.71], [1.984, 8.865, 11.656], [10.183, 8.895, 5.361], [6.713, 6.12, 14.187], [10.473, 7.388, 10.821], [4.442, 4.884, 13.465], [9.792, 4.652, 22.817], [6.272, 6.128, 18.926], [6.756, 10.296, 15.7], [0.343, 7.656, 16.919], [1.043, 0.516, 23.11], [6.292, 8.425, 24.207], [2.788, 3.178, 24.209], [6.292, 9.899, 22.818], [9.276, 6.124, 18.936], [9.766, 1.872, 20.514], [6.291, 1.926, 22.624], [8.21, 3.283, 20.309], [1.014, 0.813, 20.954], [4.54, 1.882, 24.582], [1.042, 1.887, 24.582], [4.815, 8.854, 20.749], [4.359, 5.217, 19.083], [9.791, 3.18, 24.209], [2.793, 9.902, 22.824], [9.865, 7.386, 20.42], [6.288, 3.177, 24.209], [2.898, 9.926, 19.413], [1.042, 7.135, 24.583], [9.795, 8.429, 24.211], [8.092, 0.229, 12.76], [2.792, 1.929, 22.624], [8.546, 9.664, 14.667], [4.541, 0.515, 23.109], [4.539, 5.763, 23.103], [6.403, 2.064, 20.53], [6.295, 7.175, 22.62], [0.223, 10.179, 16.497], [8.037, 1.882, 24.58], [1.31, 9.316, 18.158], [4.493, 6.39, 15.648], [2.589, 1.624, 19.968], [8.042, 7.132, 24.576], [1.041, 5.768, 23.106], [6.387, 7.496, 20.522], [1.038, 4.329, 24.636], [2.913, 3.917, 19.933], [0.579, 3.236, 19.867], [3.539, 7.004, 18.873], [4.54, 4.323, 24.63], [3.123, 7.83, 20.605], [0.954, 5.706, 20.974], [9.798, 1.931, 22.626], [2.792, 8.427, 24.209], [8.98, 2.009, 16.431], [4.562, 6.14, 21.003], [1.206, 8.2, 20.113], [8.03, 0.743, 21.026], [8.04, 4.324, 24.632], [7.928, 5.96, 20.955], [9.794, 9.901, 22.822], [8.18, 8.538, 20.675], [9.825, 8.918, 18.915], [6.291, 4.649, 22.817], [4.905, 10.122, 18.922], [8.001, 9.717, 17.137], [4.543, 7.13, 24.576], [2.79, 7.178, 22.622], [9.802, 7.181, 22.623], [3.985, 4.205, 17.354], [8.04, 5.764, 23.105], [9.106, 6.746, 15.492], [2.788, 4.651, 22.821], [8.041, 0.513, 23.109], [4.544, 9.572, 24.634], [8.04, 9.573, 24.635], [1.044, 9.577, 24.639], [10.195, 5.601, 17.168], [0.427, 1.903, 16.692], [9.236, 9.227, 12.169], [7.695, 4.828, 19.239], [5.229, 9.872, 11.67], [2.732, 8.736, 16.81], [1.473, 1.079, 18.194], [10.028, 8.746, 15.506], [5.893, 3.751, 19.513], [3.402, 8.54, 13.957], [8.236, 4.442, 17.475], [4.56, 2.577, 16.732], [3.609, 1.858, 15.287], [6.545, 0.808, 19.021], [0.788, 8.769, 14.111], [4.028, 1.633, 18.264], [4.202, 8.28, 15.686], [6.092, 10.381, 13.335], [5.864, 4.013, 15.517], [7.719, 2.972, 15.545], [0.41, 3.886, 16.625], [8.185, 9.9, 19.035], [5.01, 9.888, 16.884], [5.966, 8.559, 15.137], [1.259, 5.472, 18.462], [4.509, 1.136, 20.757], [9.307, 0.959, 18.842], [6.463, 8.796, 18.931]]}, "structure_after_r2SCAN": {"cell_angstrom": [10.5, 10.5, 30.0], "elements": "Si Si Si O O Si O Si O O O O O Si O Si O Si O O O Si O O Si O O O O O Si Si Si O Si Si O Si O O O O Si O Si O O O O O Si Si O O O Si Si O O O Si O O Si O O O O O O O O O O Hf O Hf Hf Hf O O Hf O O O O O O Hf Hf O Hf Hf O O Hf Hf O O Hf Hf Hf O O O Hf O Hf O Hf Hf O O O O O Hf O O Hf O O O O O O O O O O Hf O O O O O Hf O O Hf O O O Hf Sn O Nb Sn O O Nb O O O Nb O O O O Nb O O Nb O Nb O O O O O O", "tags": "011111111000010101011101111100100011001111100111110000000001000010010111211122221121122112212122121221212111221211121122111121211211222121222221111111111111111111111111111", "positions_angstrom": [[6.223, 4.49, 6.729], [5.601, 4.253, 9.759], [8.348, 2.693, 10.502], [2.789, 2.952, 12.821], [0.97, 1.831, 14.556], [2.656, 5.386, 9.758], [1.213, 4.832, 9.271], [2.411, 1.814, 13.859], [6.292, 1.837, 16.307], [4.187, 0.811, 6.079], [7.568, 8.087, 6.18], [6.368, 3.982, 8.257], [7.666, 4.291, 5.981], [5.402, 5.406, 14.508], [9.73, 7.758, 7.662], [1.487, 4.742, 19.56], [4.166, 2.169, 8.273], [9.235, 7.658, 11.556], [9.373, 4.705, 7.916], [8.775, 1.846, 11.835], [4.013, 4.842, 9.084], [2.228, 9.28, 13.044], [4.89, 8.663, 6.534], [7.67, 1.593, 14.213], [8.364, 6.014, 14.092], [6.042, 5.741, 10.285], [7.905, 7.45, 10.711], [7.077, 10.419, 10.91], [3.679, 10.112, 8.372], [10.27, 10.38, 7.389], [7.544, 0.222, 9.336], [9.988, 9.17, 8.403], [6.169, 7.696, 6.989], [6.127, 0.39, 8.554], [6.418, 7.254, 10.111], [3.696, 4.115, 12.102], [9.416, 6.224, 5.632], [9.2, 7.764, 6.127], [9.654, 3.619, 10.295], [2.695, 5.154, 11.397], [2.537, 0.366, 13.128], [8.591, 4.407, 14.378], [1.449, 8.05, 10.212], [8.571, 9.499, 9.08], [10.389, 3.931, 8.928], [5.314, 8.049, 11.053], [8.365, 1.589, 9.283], [6.964, 3.428, 10.559], [2.522, 7.026, 9.622], [9.123, 6.626, 12.826], [9.216, 4.729, 6.286], [3.746, 9.859, 6.752], [6.428, 7.874, 8.613], [5.076, 3.48, 6.124], [2.205, 9.547, 6.212], [0.645, 10.102, 6.056], [0.906, 2.618, 6.386], [0.977, 9.071, 9.023], [0.717, 1.18, 5.584], [4.693, 3.502, 11.028], [3.995, 2.358, 6.653], [5.842, 6.102, 6.691], [2.51, 2.918, 6.261], [4.596, 0.791, 9.035], [4.35, 0.718, 10.64], [0.59, 2.769, 8.007], [10.373, 3.712, 5.71], [2.127, 8.851, 11.506], [10.183, 8.895, 5.361], [6.754, 6.159, 14.006], [10.602, 7.312, 10.769], [4.462, 4.894, 13.332], [9.846, 4.796, 22.555], [6.333, 6.24, 18.649], [6.774, 10.342, 15.469], [0.43, 7.696, 16.696], [1.097, 0.661, 22.848], [6.346, 8.57, 23.944], [2.842, 3.323, 23.947], [6.346, 10.043, 22.555], [9.391, 6.169, 18.721], [9.83, 1.995, 20.259], [6.345, 2.071, 22.362], [8.262, 3.39, 20.036], [1.067, 0.932, 20.71], [4.594, 2.026, 24.32], [1.096, 2.031, 24.32], [4.87, 8.99, 20.524], [4.418, 5.332, 18.799], [9.846, 3.325, 23.947], [2.847, 10.046, 22.561], [9.918, 7.502, 20.15], [6.343, 3.322, 23.946], [2.95, 10.031, 19.192], [1.096, 7.279, 24.32], [9.849, 8.574, 23.949], [8.205, 0.207, 12.626], [2.846, 2.074, 22.361], [8.611, 9.626, 14.521], [4.596, 0.66, 22.846], [4.593, 5.908, 22.84], [6.449, 2.19, 20.265], [6.349, 7.32, 22.358], [0.236, 10.215, 16.268], [8.092, 2.027, 24.318], [1.357, 9.412, 17.912], [4.521, 6.43, 15.464], [2.645, 1.732, 19.707], [8.097, 7.277, 24.314], [1.095, 5.913, 22.844], [6.418, 7.613, 20.25], [1.092, 4.474, 24.373], [3.0, 4.04, 19.706], [0.668, 3.34, 19.611], [3.671, 7.165, 18.601], [4.594, 4.468, 24.368], [3.189, 7.959, 20.338], [1.029, 5.816, 20.715], [9.852, 2.076, 22.363], [2.846, 8.572, 23.947], [8.998, 2.126, 16.355], [4.612, 6.263, 20.74], [1.266, 8.299, 19.839], [8.079, 0.876, 20.777], [8.094, 4.469, 24.369], [7.977, 6.086, 20.695], [9.848, 10.046, 22.56], [8.215, 8.65, 20.42], [9.857, 8.976, 18.649], [6.345, 4.793, 22.555], [4.946, 10.236, 18.664], [8.012, 9.885, 16.959], [4.597, 7.275, 24.313], [2.844, 7.323, 22.36], [9.856, 7.325, 22.361], [4.012, 4.287, 17.114], [8.094, 5.908, 22.842], [9.135, 6.768, 15.351], [2.843, 4.796, 22.558], [8.095, 0.658, 22.847], [4.598, 9.716, 24.372], [8.094, 9.718, 24.372], [1.098, 9.722, 24.377], [10.282, 5.649, 16.934], [0.445, 1.944, 16.45], [9.338, 9.201, 12.026], [7.754, 4.95, 18.991], [5.262, 9.855, 11.667], [2.767, 8.833, 16.573], [1.526, 1.14, 17.937], [10.13, 8.734, 15.266], [5.949, 3.877, 19.252], [3.601, 8.677, 13.741], [8.305, 4.557, 17.247], [4.569, 2.661, 16.477], [3.512, 1.953, 15.11], [6.59, 0.922, 18.782], [0.941, 8.771, 13.926], [4.071, 1.734, 18.041], [4.275, 8.324, 15.52], [6.181, 10.388, 13.309], [5.911, 4.068, 15.35], [7.755, 3.006, 15.364], [0.502, 3.925, 16.4], [8.233, 10.009, 18.802], [5.013, 9.993, 16.639], [6.073, 8.513, 15.093], [1.383, 5.565, 18.203], [4.559, 1.266, 20.526], [9.41, 1.031, 18.63], [6.488, 8.898, 18.681]]}, "run_times": ["melt and quench of 2 cells with the learned potential PET-MAD, 64 runs (171 atoms): 3,361 to 6,929 s each on 4 vCPUs (AMD EPYC, Intel Xeon).", "r²SCAN relaxation, 128 runs (171 atoms): 155 to 892 s each on 16 vCPUs (AMD EPYC, Intel Xeon).", "HSE06 single point, 4 runs (171 atoms): 633 to 824 s each on 16 vCPUs (AMD EPYC, Intel Xeon)."]}